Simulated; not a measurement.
{"about": "The threshold displacement energy is the least kinetic energy that one atom of a crystal has to be given for a defect to be left behind. It decides which ions and electrons damage the crystal in plasma etching, ion implantation and electron microscopy, and it depends strongly on the direction of the kick.", "case": "Te, bonded to 6 Sb, in Sb2Te3 (tetradymite structure), kicked in one direction (random direction 3, along [0.21 0.79 −1 0.3], 17° from pointing at a bonded neighbour)", "series": ["Displacing Te, bonded to 6 Sb, in Sb2Te3 (tetradymite structure), as the kick's direction (indexed in hexagonal axes) changes", "Displacing an atom X, bonded to 6 A, in crystals A2X3 of the tetradymite structure, with the kick's direction fixed (random direction 3, along [0.21 0.79 −1 0.3], 17° from pointing at a bonded neighbour), as the crystal changes"], "method": "Born–Oppenheimer molecular dynamics in r²SCAN, in VASP (plane waves to 300 eV, the PAW files Sb, Te, one mean-value k-point, no spin, and Gaussian smearing of 0.1 eV), in a cell of 140 atoms at the lattice constants of r²SCAN+rVV10. One atom of the relaxed crystal is given the kick, and our own velocity Verlet integrator moves the atoms on VASP's forces. Friction on the half of the atoms that lie farthest from the kick stands in for the rest of the crystal. A trajectory ends once every atom is back on a site of its own element, though not necessarily its first one, or once the damage has stopped changing. What is left is then relaxed, and counts as damage if an atom is still out of place and the cell lies over 0.5 eV above the perfect one. The kick is raised in strides of 20%, or more while no atom gets far, and the first stride that leaves damage is halved. Where an atom first went over 1.8 bonds and came back, at under two thirds of the threshold, the kicks 9.5% on either side are tried too. This is the bulk crystal, in which the next layer stops an atom that would leave a monolayer.", "limits": "The nuclei are classical and start at rest, with no thermal or zero-point motion, which would blur the threshold. The electrons stay in their lowest state without spin, so excited states and doping play no part. The cell as a whole is neutral, though a vacancy and an interstitial in it can take opposite charges. Damage counts as lasting if it's still there at the end, however small the barrier to its healing, so much of it may not survive at room temperature. A stronger kick doesn't always leave more damage, and a narrow window of damage can be missed between the kicks that were tried, or below them.", "tests_of_the_method": "The cell's size, the friction and the rules for ending a trajectory were tested without DFT, on 180 thresholds in eight classical models of Si, diamond, SiC, GaN, CdTe, quartz and MgO, against longer runs in cells of about 4,000 atoms with no friction, and with the damage relaxed in both. Of the thresholds for any damage, 60% were the same and 86% within 20%, but 8% differed by over a factor of 1.5, and those for a vacancy and an interstitial did about as well. In the same models a search in steps of 9.5% found a lower window of damage in a tenth of the cases, a median 30% lower. The PAW files' errors at short range are from two free atoms' energy in r²SCAN, in VASP at 400 eV, less that with all electrons, in PySCF. Of 24 relaxed vacancy–interstitial pairs that were drawn at random (in Al2O3, AlN, GaAs, Ge, MgO, Si3N4, SiC, SiGe, SiO2), and run for 0.5 ps at about 250 K, 24 lasted. ", "lab_check": "In crystals of this sort these thresholds haven't been checked against measurements. In oxides, the same method's least thresholds for O came out 60% and 72% under two measured ones.", "crystal_in_r²SCAN": {"name": "Sb2Te3 (tetradymite structure)", "axes_in_which_directions_are_indexed_Å": {"a": [4.286, 0.0, 0.0], "b": [-2.143, 3.712, 0.0], "c": [0.0, 0.0, 31.085]}, "volume_per_atom_Å³": 32.96, "masses_Da": {"Sb": 121.76, "Te": 127.6}, "shortest_distance_between_the_supercell's_images_Å": 17.2, "the_struck_atom's_bonds_Å": {"Sb": [3.16, 3.16, 3.17, 3.17, 3.17, 3.18]}, "note": "The cell, and so its axes and volume, are r²SCAN+rVV10's.", "the_struck_atom's_Bader_charge": -0.49, "mean_Bader_charges": {"Sb": 0.59, "Te": -0.39}}, "direction": {"name": "random direction 3, along [0.21 0.79 −1 0.3], 17° from pointing at a bonded neighbour", "unit_vector": [0.117, 0.571, 0.813], "atoms_near_its_line": [{"element": "Sb", "ahead_Å": 0.65, "aside_Å": 3.1}, {"element": "Sb", "ahead_Å": 1.15, "aside_Å": 2.94}, {"element": "Sb", "ahead_Å": 3.01, "aside_Å": 0.96}, {"element": "Te", "ahead_Å": 3.44, "aside_Å": 2.79}, {"element": "Te", "ahead_Å": 3.94, "aside_Å": 2.02}]}, "threshold_displacement_energy_in_r²SCAN": {"for_any_lasting_damage": {"eV": 41.0, "between_eV": [39.1, 42.8]}, "for_a_vacancy_and_an_interstitial": {"eV": 41.0, "between_eV": [39.1, 42.8]}, "about": "Each is the middle of the two kicks that it lies between. The second needs an empty site: one that is left over when as many sites as possible are each given an atom of their own, within 0.8 of their shortest bond, or 0.65 for an atom of another element that has a nearer site. The second is usually sought up to three times the first, or 153 eV. The first also counts switched bonds and swapped atoms, if they cost over 0.5 eV. Either counts damage among any of the crystal's elements, and not only the struck one."}, "kicks_tried_in_r²SCAN": [{"kick_eV": 6.91, "outcome": "no damage: the crystal healed", "farthest_move_of_the_struck_atom_Å": 1.3, "most_kinetic_energy_of_another_atom_eV": 2.7, "fs": 349, "steps": 56, "drift_in_energy_as_percent_of_the_kick": -0.3}, {"kick_eV": 9.95, "outcome": "no damage: the crystal healed", "farthest_move_of_the_struck_atom_Å": 1.5, "most_kinetic_energy_of_another_atom_eV": 4.3, "fs": 438, "steps": 73, "drift_in_energy_as_percent_of_the_kick": -0.4}, {"kick_eV": 14.3, "outcome": "no damage: the crystal healed", "farthest_move_of_the_struck_atom_Å": 1.86, "most_kinetic_energy_of_another_atom_eV": 6.7, "fs": 1119, "steps": 171, "drift_in_energy_as_percent_of_the_kick": -0.3}, {"kick_eV": 17.2, "outcome": "no damage: the crystal healed", "farthest_move_of_the_struck_atom_Å": 2.59, "most_kinetic_energy_of_another_atom_eV": 8.2, "fs": 1328, "steps": 203, "drift_in_energy_as_percent_of_the_kick": -0.6}, {"kick_eV": 20.6, "outcome": "no damage: the crystal healed", "farthest_move_of_the_struck_atom_Å": 3.62, "most_kinetic_energy_of_another_atom_eV": 10.0, "fs": 1345, "steps": 209, "drift_in_energy_as_percent_of_the_kick": -1.2}, {"kick_eV": 24.8, "outcome": "no damage: the crystal healed", "farthest_move_of_the_struck_atom_Å": 4.51, "most_kinetic_energy_of_another_atom_eV": 12.2, "fs": 1240, "steps": 199, "drift_in_energy_as_percent_of_the_kick": -0.6}, {"kick_eV": 29.7, "outcome": "no damage: the crystal healed", "farthest_move_of_the_struck_atom_Å": 5.39, "most_kinetic_energy_of_another_atom_eV": 14.8, "fs": 1296, "steps": 210, "drift_in_energy_as_percent_of_the_kick": -0.9}, {"kick_eV": 35.7, "outcome": "no damage: the crystal healed", "farthest_move_of_the_struck_atom_Å": 5.54, "most_kinetic_energy_of_another_atom_eV": 17.8, "fs": 1148, "steps": 195, "drift_in_energy_as_percent_of_the_kick": -0.9}, {"kick_eV": 39.1, "outcome": "no damage: the crystal healed", "farthest_move_of_the_struck_atom_Å": 5.6, "most_kinetic_energy_of_another_atom_eV": 19.5, "fs": 1090, "steps": 189, "drift_in_energy_as_percent_of_the_kick": -0.9}, {"kick_eV": 42.8, "outcome": "damage (empty sites: 1 Te; atoms between sites or sharing one: 2 Te)", "farthest_move_of_the_struck_atom_Å": 5.62, "most_kinetic_energy_of_another_atom_eV": 21.2, "stored_energy_eV": 3.61, "fs": 2376, "steps": 363, "drift_in_energy_as_percent_of_the_kick": -1.1}], "course_of_the_weakest_damaging_kick_in_r²SCAN": {"kick_eV": 42.8, "columns": ["fs", "the struck atom's distance from its site, Å", "its kinetic energy, eV", "the cell's potential energy, eV"], "rows": [[6.91, 0.55, 41.99, 0.79], [11.17, 0.89, 39.95, 2.8], [15.59, 1.22, 34.84, 7.64], [24.32, 1.76, 16.86, 18.44], [35.28, 2.17, 11.8, 9.18], [53.03, 2.69, 7.28, 15.8], [79.0, 3.23, 4.49, 10.87], [116.34, 3.99, 3.06, 16.83], [176.9, 4.8, 0.47, 22.86], [261.86, 5.15, 0.36, 26.37], [396.86, 5.62, 0.72, 23.31], [590.8, 4.49, 1.43, 18.85], [883.3, 4.25, 0.79, 14.19], [1325.8, 4.57, 0.32, 10.91], [1985.8, 4.3, 0.11, 8.11]], "highest_potential_energy": {"eV": 26.43, "as_percent_of_the_kick": 62, "fs": 254.4, "the_struck_atom's_distance_from_its_site_Å": 5.12}, "most_kinetic_energy_of_another_atom": {"element": "Sb", "eV": 21.23, "fs": 37.2}, "closest_approaches_Å": {"Sb–Sb": 2.28, "Sb–Te": 1.81, "Te–Te": 1.97}, "error_of_the_PAW_files_for_two_free_atoms_that_close_as_percent_of_the_kick": {"Sb–Sb": 0.0, "Sb–Te": 0.0, "Te–Te": 0.1}}, "what_it_leaves_in_r²SCAN": {"kick_eV": 42.8, "the_struck_atom_ends": "on another site of its own element, 4.4 Å from its start", "empty_sites": [{"element": "Te", "from_the_struck_atom's_site_Å": 0.0}], "atoms_out_of_place": 2, "those_atoms": [{"atom": "another Te (number 4)", "moved_Å": 5.13, "nearest_site": "Te", "from_that_site_Å": 1.2, "from_the_nearest_empty_site_or_its_periodic_image_Å": 8.04, "shares_that_site_with_number": 98, "neighbours_Å": [["Te", 2.75], ["Sb", 2.92], ["Sb", 3.05], ["Te", 3.38], ["Te", 3.38]]}, {"atom": "another Te (number 98)", "moved_Å": 1.66, "nearest_site": "Te", "from_that_site_Å": 1.66, "from_the_nearest_empty_site_or_its_periodic_image_Å": 7.05, "shares_that_site_with_number": 4, "neighbours_Å": [["Te", 2.75], ["Sb", 2.83], ["Te", 3.09], ["Te", 3.2]]}], "atoms_that_took_a_like_atom's_site": 1, "stored_energy_eV": 3.61, "stored_as_percent_of_the_kick": 8}, "energies_by_method": {"about": "Single points in VASP, without spin, on the r²SCAN structures from the kick of 42.8 eV, each less the perfect cell's energy in the same method. They show how far the methods agree on the energies behind the threshold, and aren't thresholds themselves.", "potential_energy_of_its_highest_frame": {"r²SCAN": {"eV": 26.43}, "PBEsol": {"eV": 22.74, "percent_over_r²SCAN": -14.0}, "RPBE": {"eV": 25.19, "percent_over_r²SCAN": -4.7}, "HSE06": {"eV": 24.58, "percent_over_r²SCAN": -7.0}, "with_other_settings": {"r²SCAN on four k-points": {"eV": 26.22, "percent_over_r²SCAN": -0.8}}, "the_methods_agree_on_its_sign": true}, "energy_stored_in_the_relaxed_damage": {"r²SCAN": {"eV": 3.61}, "PBEsol": {"eV": 3.31, "percent_over_r²SCAN": -8.2}, "RPBE": {"eV": 3.56, "percent_over_r²SCAN": -1.5}, "HSE06": {"eV": 3.13, "percent_over_r²SCAN": -13.3}, "with_other_settings": {"r²SCAN on four k-points": {"eV": 3.55, "percent_over_r²SCAN": -1.6}}, "the_methods_agree_on_its_sign": true}, "spin": "In r²SCAN, a start from parallel moments on the atoms around the damage finds no lower state with spin."}, "projectiles_from_r²SCAN's_threshold_for_any_damage": {"about": "The least energy with which each could hand a free atom of this element 41.0 eV, in one head-on collision. These aren't a real ion's thresholds: it loses energy on its way in and pushes on several atoms at once, but in a compound can hand on more by way of another element's atom.", "ions_eV": {"H": 1320.0, "He": 348.0, "B": 142.0, "F": 90.9, "Ar": 56.4, "As": 44.0, "Xe": 41.0}, "electron_keV": 1130.0}, "doubts": ["Some of these results are doubtful; see the notes after them."], "structures": {"about": "Lengths are in Å, positions are Cartesian, and atoms are counted from 0.", "primitive_cell": {"symbols": ["Sb", "Sb", "Te", "Te", "Te"], "cell": [[2.1429, 1.2372, 10.3616], [-2.1429, 1.2372, 10.3616], [0.0, -2.4744, 10.3616]], "positions": [[0.0, 0.0, 12.3389], [0.0, 0.0, 18.7458], [0.0, 0.0, 0.0], [0.0, 0.0, 6.6796], [0.0, 0.0, 24.4051]]}, "struck_atom_of_the_primitive_cell": 2, "supercell_in_primitive_vectors": [[-4, 1, 2], [0, 3, -4], [0, -4, 3]], "struck_atom_of_the_supercell": {"number": 2, "starts_at": [-2.142, -13.61, -20.718]}, "supercell_after_the_kick_of_42.8_eV": {"symbols": ["Sb", "Sb", "Te", "Te", "Te", "Sb", "Sb", "Te", "Te", "Te", "Sb", "Sb", "Te", "Te", "Te", "Sb", "Sb", "Te", "Te", "Te", "Sb", "Sb", "Te", "Te", "Te", "Sb", "Sb", "Te", "Te", "Te", "Sb", "Sb", "Te", "Te", "Te", "Sb", "Sb", "Te", "Te", "Te", "Sb", "Sb", "Te", "Te", "Te", "Sb", "Sb", "Te", "Te", "Te", "Sb", "Sb", "Te", "Te", "Te", "Sb", "Sb", "Te", "Te", "Te", "Sb", "Sb", "Te", "Te", "Te", "Sb", "Sb", "Te", "Te", "Te", "Sb", "Sb", "Te", "Te", "Te", "Sb", "Sb", "Te", "Te", "Te", "Sb", "Sb", "Te", "Te", "Te", "Sb", "Sb", "Te", "Te", "Te", "Sb", "Sb", "Te", "Te", "Te", "Sb", "Sb", "Te", "Te", "Te", "Sb", "Sb", "Te", "Te", "Te", "Sb", "Sb", "Te", "Te", "Te", "Sb", "Sb", "Te", "Te", "Te", "Sb", "Sb", "Te", "Te", "Te", "Sb", "Sb", "Te", "Te", "Te", "Sb", "Sb", "Te", "Te", "Te", "Sb", "Sb", "Te", "Te", "Te", "Sb", "Sb", "Te", "Te", "Te"], "cell": [[-10.7144, -8.6604, -10.3616], [-6.4286, 13.6091, -10.3616], [8.5715, -12.3719, -10.3616]], "positions": [[-2.17, -13.65, -8.37], [-2.18, -13.64, -2.09], [-0.06, -12.36, -17.08], [-2.14, -13.55, -14.07], [1.04, -10.71, 6.47], [-4.27, -9.98, -8.25], [-4.33, -9.88, -2.03], [-4.28, -9.92, -20.74], [-4.29, -9.9, -14.02], [-4.29, -9.9, 3.58], [-6.43, -6.26, -8.37], [-6.47, -6.16, -2.02], [-6.46, -6.17, -20.79], [-6.38, -6.24, -14.0], [-6.44, -6.19, 3.65], [-6.4, -8.73, 2.0], [-6.37, -8.66, 8.41], [-6.33, -8.71, -10.27], [-6.48, -8.65, -3.7], [-6.41, -8.68, 14.11], [-8.57, -2.5, -8.25], [-8.57, -2.48, -2.04], [-8.53, -2.43, -20.8], [-8.53, -2.51, -14.12], [-8.55, -2.51, 3.68], [-8.56, -4.95, 1.98], [-8.52, -4.98, 8.38], [-8.53, -4.96, -10.31], [-8.61, -4.9, -3.76], [-8.57, -4.92, 14.01], [-10.83, 0.56, -8.55], [-10.82, 1.22, -1.92], [-10.75, 1.19, -20.65], [-10.7, 1.25, -14.16], [-10.67, 1.18, 3.74], [-2.14, -6.2, -8.31], [-2.23, -6.16, -2.04], [-2.23, -6.15, -20.84], [-2.13, -6.19, -14.03], [-2.18, -6.2, 3.62], [-2.31, -8.69, 1.87], [-2.2, -8.63, 8.5], [-2.14, -8.66, -10.3], [-2.2, -8.65, -3.72], [-2.12, -8.65, 14.06], [-4.28, -2.42, -8.44], [-4.26, -2.47, -1.95], [-4.3, -2.46, -20.77], [-4.27, -2.52, -14.04], [-4.31, -2.49, 3.68], [-4.31, -4.94, 1.96], [-4.26, -4.98, 8.42], [-4.28, -4.95, -10.36], [-4.34, -4.9, -3.74], [-4.31, -4.91, 14.05], [-6.49, 1.26, -8.54], [-6.61, 1.16, -1.89], [-6.5, 1.2, -20.65], [-6.53, 1.15, -13.99], [-6.42, 1.2, 3.7], [-6.46, -1.23, 1.98], [-6.42, -1.33, 8.43], [-6.45, -1.27, -10.41], [-6.41, -1.18, -3.69], [-6.48, -1.17, 13.96], [-8.57, 2.45, 2.03], [-8.69, 2.48, 8.43], [-8.66, 2.45, -10.45], [-8.73, 2.47, -3.57], [-8.68, 2.55, 13.78], [2.07, -8.58, 1.75], [1.99, -8.56, 8.41], [2.13, -8.64, -10.3], [2.08, -8.67, -3.72], [2.18, -8.66, 14.01], [0.0, -2.44, -8.31], [0.02, -2.55, -1.98], [-0.01, -2.47, -20.74], [0.03, -2.48, -14.03], [0.01, -2.52, 3.72], [-0.02, -4.94, 2.0], [0.0, -4.9, 8.5], [0.0, -4.91, -10.33], [-0.02, -4.93, -3.72], [0.02, -4.9, 14.05], [-2.18, 1.29, -8.47], [-1.98, 1.15, -1.73], [-2.12, 1.25, -20.75], [-2.17, 1.22, -14.07], [-2.13, 1.24, 3.69], [-2.15, -1.23, 2.01], [-2.14, -1.21, 8.3], [-2.14, -1.24, -10.39], [-2.05, -1.27, -3.58], [-2.19, -1.14, 14.03], [-4.25, 2.56, 2.02], [-4.32, 2.5, 8.29], [-4.32, 2.47, -10.43], [-2.7, 2.42, -4.16], [-4.29, 2.61, 13.75], [-6.35, 6.16, 2.01], [-6.47, 6.15, 8.34], [-6.5, 6.24, -10.48], [-6.51, 6.35, -3.59], [-6.48, 6.12, 14.01], [6.47, -8.59, 1.81], [6.48, -8.6, 8.38], [6.46, -8.64, -10.35], [6.4, -8.63, -3.74], [6.44, -8.63, 14.09], [4.26, -4.97, 2.0], [4.32, -4.97, 8.25], [4.33, -4.94, -10.38], [4.28, -4.92, -3.71], [4.27, -4.9, 14.09], [2.17, -1.27, 2.06], [2.22, -1.23, 8.49], [2.12, -1.18, -10.31], [2.16, -1.21, -3.64], [2.13, -1.23, 14.02], [-0.01, 2.47, 1.93], [0.02, 2.46, 8.35], [0.0, 2.5, -10.42], [0.31, 2.59, -3.47], [-0.01, 2.53, 13.99], [-0.05, 0.06, 12.32], [0.2, -0.06, 18.94], [0.14, -0.08, 0.17], [0.01, -0.01, 6.67], [0.01, -0.01, 24.42], [-1.76, 6.49, 1.94], [-2.11, 6.18, 8.31], [-2.13, 6.22, -10.44], [-2.18, 6.14, -3.7], [-2.15, 6.13, 14.05], [-4.35, 9.97, 1.92], [-4.3, 9.85, 8.38], [-4.25, 9.86, -10.33], [-4.2, 9.83, -3.64], [-4.24, 9.81, 14.14]]}}, "notes_on_the_results": {"doubts": ["At 42.8 eV the interstitial went so far that it ends nearer a periodic image of its vacancy than the vacancy itself."]}, "run_times": ["r²SCAN+rVV10 relaxation of the crystal's own cell in VASP (5 atoms): 5,179 s on 16 vCPUs (AMD EPYC).", "r²SCAN relaxation in VASP (140 atoms): 598 s on 32 vCPUs (AMD EPYC).", "a leg of a r²SCAN trajectory in VASP, 36 runs (140 atoms): 1,028 to 3,912 s each on 32 vCPUs (AMD EPYC, Intel Xeon).", "r²SCAN relaxation after a trajectory, in VASP (140 atoms): 1,026 s on 32 vCPUs (AMD EPYC).", "single points in VASP (r²SCAN, PBEsol, RPBE), 3 runs (140 atoms): 188 to 742 s each on 32 vCPUs (AMD EPYC).", "single point in VASP (r²SCAN), 4 runs (140 atoms): 370 to 801 s each on 32 vCPUs (AMD EPYC, Intel Xeon).", "single points in VASP (r²SCAN, HSE06), 3 runs (140 atoms): 3,400 to 4,995 s each on 32 vCPUs (AMD EPYC, Intel Xeon).", "r²SCAN single point in VASP, with Bader's charges by critic2 (140 atoms): 302 s on 32 vCPUs (Intel Xeon)."]}